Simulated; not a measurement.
{"material": "Pt₃Sn(111) on BaO-ended BaTiO₃(001) (cubic perovskite structure)", "family": "metal films on oxides and halides", "design": {"metal": "Pt3Sn(111)", "substrate": "BaTiO3(001):BaO"}, "interface": "Pt₃Sn(111) on BaO-ended BaTiO₃(001) (cubic perovskite structure)", "metal_structure": "L1₂", "model": "A clean film on a clean face, at 0 K. It is strained to a common cell with at least six of its atoms to a layer, and never to a smaller one or a multiple of that, even where the two lattices match, so it usually meets the face at many different sites. The work of adhesion is the work to part them, or twice the metal's surface energy if that is less. The contact angle follows from it by the Young–Dupré equation.", "method": "r²SCAN+rVV10 with PAW at 450 eV, in the DFT code. The learned potential PET-MAD searched for the face's reconstruction and the film's placing, and DFT relaxed the lowest that it found, with the ceramic's lower half held and the film's outer layers rigid. There is no dipole correction. Each material's crystal and surface energy, and an insulator's band edges, were calculated once beforehand, and aren't among this design's timed runs.", "check_against_measurements": {"summary": "The work of adhesion was compared with published wetting, mostly read at second hand (Harding 1970, Ogino 1973, Li 1992, Gladkikh 2015, and others). Nearly all is of liquid drops, whose works were divided by 0.78, the median ratio of the liquids' measured tensions to the calculated surface energies. On 46 pairs, changes were 0.73 J/m² off, against 0.84 for predicting none, but changes of substrate alone were no better than predicting none, and Fe, Co and Ni on silica came out about 1 J/m² too low. So the least change is supported only for a change of metal. A single contact angle, fitted to all pairs, does better, at 0.60. Pairs that reacted in the laboratory were left out, though some are allowed here, such as Ti on MgO. The angle was not scored, and the height and the barrier are unchecked. Three pairs that were found later, on Y₂O₃ and BaTiO₃, were missed by 0.4 to 0.6 J/m², and leave those figures nearly as they are. Only 16 of the listed crystals were compared, so the rest are unchecked, as are films of Sb, Bi and compounds.", "properties": {"work of adhesion": {"bar": "missed, with an error in a change of 0.73 J/m² where at most 0.45 was allowed, and 73% of signs right where 80% were needed", "least_change_taken_as_resolved": "0.8 J/m²"}}, "failed": {"a work of adhesion's change between two substrates": "an error in a change of 0.68 J/m², against a bar of 0.45 and 0.60 for predicting no change"}}, "known_limit": "The work to part is the strained film's, while the metal's surface energy is the unstrained one. The contact angle, the cap on the work of adhesion and any interface energy therefore mix the two, and may be biased where the strain changes the film's area by over 5%, as it does in this cell. The size of that bias wasn't calculated.", "warnings": ["There is no Hubbard U, and no spin unless the metal is a magnet, so electrons that pass to the oxide's cations are poorly described.", "The film is perfectly ordered, and none of its elements is let gather at a face. Its contact angle is only formal."], "caution": "Some of these results are doubtful; see the notes after them.", "work_of_adhesion_J_per_m2": 0.91, "work_to_part_J_per_m2": 0.91, "work_to_part_before_sides_relax_J_per_m2": 1.28, "work_to_part_by_PET_MAD_J_per_m2": 0.63, "given_back_as_sides_relax_J_per_m2": {"film": 0.08, "ceramic": 0.28}, "contact_angle_degrees": 118, "metal_surface_energy_J_per_m2": 1.71, "ceramic_surface_energy_mean_of_both_faces_J_per_m2": 1.28, "first_layer_above_highest_ceramic_atom_angstrom": 2.75, "first_layer_to_nearest_ceramic_atom": {"Pt–Ba": {"least_angstrom": 3.44, "mean_angstrom": 3.73, "film_atoms": 9, "film_atoms_near_the_least": 5, "near_means_within_angstrom": 0.35}, "Pt–O": {"least_angstrom": 3.65, "mean_angstrom": 3.81, "film_atoms": 9, "film_atoms_near_the_least": 9, "near_means_within_angstrom": 0.35}, "Pt–Ti": {"least_angstrom": 5.44, "mean_angstrom": 5.59, "film_atoms": 9, "film_atoms_near_the_least": 8, "near_means_within_angstrom": 0.35}, "Sn–Ba": {"least_angstrom": 3.59, "mean_angstrom": 3.64, "film_atoms": 3, "film_atoms_near_the_least": 3, "near_means_within_angstrom": 0.35}, "Sn–O": {"least_angstrom": 2.02, "mean_angstrom": 3.26, "film_atoms": 3, "film_atoms_near_the_least": 1, "near_means_within_angstrom": 0.35}, "Sn–Ti": {"least_angstrom": 4.72, "mean_angstrom": 5.29, "film_atoms": 3, "film_atoms_near_the_least": 1, "near_means_within_angstrom": 0.35}}, "in_the_top_angstrom_of_a_cell_of_the_bare_face": "1 O and 1 Ba", "area_angstrom2": 79.3, "film_principal_strains": [-0.0068, -0.0443], "angle_as_laid_between_film_shortest_in_plane_bond_and_face_shortest_repeat_degrees": 14.0, "k_mesh": [5, 2, 1], "electron_barrier_with_HSE06_edges_eV": 1.87, "ceramic_HSE06_gap_on_its_mesh_eV": 3.25, "barrier_range_over_the_middle_atoms_eV": 1.09, "barrier_definition": "The bulk's HSE06 conduction edge, lined up on the electrostatic potential at the slab's middle atoms, less the slab's r²SCAN+rVV10 Fermi level. The range is the span of those atoms' line-ups. That span is between single sites of a thin, relaxed slab, and isn't the mean's error. In 173 test designs the innermost atoms alone moved the mean by at most about 0.25 eV.", "bulk_HSE06_and_r2SCAN_edges_seconds_on_16_CPUs": 14, "crystals": ["Pt₃Sn is indexed in Pm-3m, with a = 4.010 Å, as DFT relaxed it. It started from the Crystallography Open Database's entry 1523555, which PET-MAD relaxed first."], "structure_relaxed_by_PET_MAD": {"cell_angstrom": [[3.982, 3.982, 0.0], [-7.965, 11.947, 0.0], [0.0, 0.0, 31.489]], "elements": ["Ba", "Ba", "Ba", "Ba", "Ba", "O", "O", "O", "O", "O", "Ti", "Ti", "Ti", "Ti", "Ti", "O", "O", "O", "O", "O", "O", "O", "O", "O", "O", "Ba", "Ba", "Ba", "Ba", "Ba", "O", "O", "O", "O", "O", "Ti", "Ti", "Ti", "Ti", "Ti", "O", "O", "O", "O", "O", "O", "O", "O", "O", "O", "Ba", "Ba", "Ba", "Ba", "Ba", "O", "O", "O", "O", "O", "Ti", "Ti", "Ti", "Ti", "Ti", "O", "O", "O", "O", "O", "O", "O", "O", "O", "O", "Pt", "Pt", "Pt", "Pt", "Pt", "Pt", "Pt", "Pt", "Pt", "Sn", "Sn", "Sn", "Pt", "Pt", "Pt", "Pt", "Pt", "Pt", "Pt", "Pt", "Pt", "Sn", "Sn", "Sn", "Pt", "Pt", "Pt", "Pt", "Pt", "Pt", "Pt", "Pt", "Pt", "Sn", "Sn", "Sn", "Pt", "Pt", "Pt", "Pt", "Pt", "Pt", "Pt", "Pt", "Pt", "Sn", "Sn", "Sn"], "positions_angstrom": [[-4.03, 7.979, 15.637], [-4.094, 11.934, 15.528], [-7.967, 11.834, 15.532], [0.02, 3.939, 15.629], [0.022, 7.994, 15.607], [-1.936, 6.042, 16.019], [-2.028, 10.022, 15.454], [-5.973, 9.942, 15.399], [1.988, 1.991, 15.409], [2.054, 5.949, 15.46], [-2.005, 5.961, 13.441], [-2.06, 9.932, 13.656], [-6.037, 9.883, 13.584], [-6.042, 13.878, 13.589], [1.969, 5.911, 13.663], [0.092, 9.989, 13.644], [-3.952, 9.953, 13.517], [-3.972, 13.935, 13.516], [0.004, 2.003, 13.507], [-0.002, 6.014, 13.624], [-1.951, 7.965, 13.622], [-1.982, 11.95, 13.499], [-5.979, 11.96, 13.52], [1.988, 4.014, 13.525], [-1.961, 4.072, 13.641], [-4.017, 7.986, 11.522], [-3.997, 11.934, 11.501], [-0.013, -0.013, 11.503], [0.025, 3.947, 11.524], [0.0, 7.963, 11.536], [-1.986, 5.98, 11.561], [-1.955, 9.931, 11.442], [-5.967, 9.954, 11.44], [1.989, 1.998, 11.442], [1.967, 6.009, 11.44], [-1.991, 5.974, 9.522], [-1.991, 9.956, 9.522], [-5.974, 9.956, 9.522], [1.991, 1.991, 9.522], [1.991, 5.974, 9.522], [-3.982, 5.974, 9.522], [-3.982, 9.956, 9.522], [-3.982, 13.938, 9.522], [0.0, 1.991, 9.522], [0.0, 5.974, 9.522], [-1.991, 7.965, 9.522], [-1.991, 11.947, 9.522], [-5.974, 11.947, 9.522], [1.991, 3.982, 9.522], [-1.991, 3.982, 9.522], [-3.973, 7.974, 7.445], [-3.973, 11.956, 7.445], [-7.955, 11.956, 7.445], [0.009, 3.991, 7.445], [0.009, 7.974, 7.445], [-2.004, 5.961, 7.501], [-2.004, 9.943, 7.501], [-5.986, 9.943, 7.501], [-5.986, 13.925, 7.501], [1.979, 5.961, 7.501], [-1.915, 6.048, 5.63], [-1.915, 10.03, 5.63], [-5.898, 10.03, 5.63], [-5.898, 14.012, 5.63], [2.067, 6.048, 5.63], [-0.102, 9.892, 5.5], [-4.084, 9.892, 5.5], [-4.084, 13.875, 5.5], [-0.102, 1.928, 5.5], [-0.102, 5.91, 5.5], [-2.054, 7.863, 5.5], [-2.054, 11.845, 5.5], [-6.037, 11.845, 5.5], [1.928, 3.88, 5.5], [-2.054, 3.88, 5.5], [-3.748, 14.038, 18.859], [1.607, 12.626, 18.926], [-5.1, 19.435, 18.938], [-2.368, 18.902, 18.883], [-1.002, 13.565, 18.865], [-7.677, 20.202, 18.968], [-1.892, 16.192, 18.85], [-0.483, 10.852, 18.944], [-3.288, 21.547, 18.898], [-4.49, 16.85, 18.921], [0.919, 15.43, 18.912], [-5.848, 22.024, 18.08], [-2.921, 17.312, 21.323], [-1.593, 12.01, 21.321], [-4.259, 22.612, 21.334], [-5.588, 17.902, 21.313], [-0.276, 16.577, 21.308], [1.065, 11.265, 21.324], [-4.842, 15.267, 21.323], [0.465, 13.945, 21.31], [-6.182, 20.587, 21.344], [-3.55, 19.941, 21.174], [-2.225, 14.634, 21.136], [-0.898, 9.319, 21.239], [-2.048, 20.396, 23.674], [-0.721, 15.086, 23.674], [-7.358, 21.723, 23.674], [-3.376, 15.749, 23.674], [1.934, 14.422, 23.674], [-4.703, 21.059, 23.674], [-4.04, 18.404, 23.674], [-2.712, 13.094, 23.674], [-5.367, 23.714, 23.674], [-1.385, 17.74, 23.674], [-0.057, 12.431, 23.674], [-6.694, 19.068, 23.674], [-3.818, 14.201, 25.989], [1.492, 12.873, 25.989], [-5.146, 19.51, 25.989], [-2.491, 18.847, 25.989], [-1.164, 13.537, 25.989], [-7.801, 20.174, 25.989], [-1.827, 16.192, 25.989], [-0.5, 10.882, 25.989], [-3.155, 21.502, 25.989], [-4.482, 16.856, 25.989], [0.828, 15.528, 25.989], [-5.81, 22.165, 25.989]]}, "structure_relaxed_by_DFT": {"cell_angstrom": [[3.982, 3.982, 0.0], [-7.965, 11.947, 0.0], [0.0, 0.0, 31.489]], "elements": ["Ba", "Ba", "Ba", "Ba", "Ba", "O", "O", "O", "O", "O", "Ti", "Ti", "Ti", "Ti", "Ti", "O", "O", "O", "O", "O", "O", "O", "O", "O", "O", "Ba", "Ba", "Ba", "Ba", "Ba", "O", "O", "O", "O", "O", "Ti", "Ti", "Ti", "Ti", "Ti", "O", "O", "O", "O", "O", "O", "O", "O", "O", "O", "Ba", "Ba", "Ba", "Ba", "Ba", "O", "O", "O", "O", "O", "Ti", "Ti", "Ti", "Ti", "Ti", "O", "O", "O", "O", "O", "O", "O", "O", "O", "O", "Pt", "Pt", "Pt", "Pt", "Pt", "Pt", "Pt", "Pt", "Pt", "Sn", "Sn", "Sn", "Pt", "Pt", "Pt", "Pt", "Pt", "Pt", "Pt", "Pt", "Pt", "Sn", "Sn", "Sn", "Pt", "Pt", "Pt", "Pt", "Pt", "Pt", "Pt", "Pt", "Pt", "Sn", "Sn", "Sn", "Pt", "Pt", "Pt", "Pt", "Pt", "Pt", "Pt", "Pt", "Pt", "Sn", "Sn", "Sn"], "positions_angstrom": [[-4.016, 7.996, 15.567], [-4.055, 11.958, 15.466], [-7.947, 11.874, 15.468], [0.037, 3.953, 15.539], [0.031, 8.001, 15.529], [-1.923, 6.041, 16.095], [-2.018, 10.014, 15.429], [-5.962, 9.948, 15.377], [1.996, 1.996, 15.395], [2.039, 5.966, 15.434], [-1.988, 5.977, 13.395], [-2.038, 9.954, 13.616], [-6.009, 9.91, 13.548], [-6.008, 13.897, 13.553], [1.994, 5.929, 13.617], [0.089, 9.99, 13.63], [-3.953, 9.958, 13.5], [-3.972, 13.943, 13.497], [0.004, 2.006, 13.498], [-0.016, 6.012, 13.605], [-1.957, 7.952, 13.612], [-1.979, 11.95, 13.489], [-5.97, 11.963, 13.5], [1.995, 4.017, 13.509], [-1.963, 4.075, 13.62], [-4.012, 7.992, 11.498], [-3.989, 11.94, 11.477], [-0.006, -0.006, 11.48], [0.029, 3.953, 11.499], [0.005, 7.97, 11.508], [-1.986, 5.983, 11.541], [-1.952, 9.929, 11.452], [-5.966, 9.955, 11.446], [1.989, 2.001, 11.451], [1.967, 6.012, 11.454], [-1.991, 5.974, 9.522], [-1.991, 9.956, 9.522], [-5.974, 9.956, 9.522], [1.991, 1.991, 9.522], [1.991, 5.974, 9.522], [-3.982, 5.974, 9.522], [-3.982, 9.956, 9.522], [-3.982, 13.938, 9.522], [0.0, 1.991, 9.522], [0.0, 5.974, 9.522], [-1.991, 7.965, 9.522], [-1.991, 11.947, 9.522], [-5.974, 11.947, 9.522], [1.991, 3.982, 9.522], [-1.991, 3.982, 9.522], [-3.973, 7.974, 7.445], [-3.973, 11.956, 7.445], [-7.955, 11.956, 7.445], [0.009, 3.991, 7.445], [0.009, 7.974, 7.445], [-2.004, 5.961, 7.501], [-2.004, 9.943, 7.501], [-5.986, 9.943, 7.501], [-5.986, 13.925, 7.501], [1.979, 5.961, 7.501], [-1.915, 6.048, 5.63], [-1.915, 10.03, 5.63], [-5.898, 10.03, 5.63], [-5.898, 14.012, 5.63], [2.067, 6.048, 5.63], [-0.102, 9.892, 5.5], [-4.084, 9.892, 5.5], [-4.084, 13.875, 5.5], [-0.102, 1.928, 5.5], [-0.102, 5.91, 5.5], [-2.054, 7.863, 5.5], [-2.054, 11.845, 5.5], [-6.037, 11.845, 5.5], [1.928, 3.88, 5.5], [-2.054, 3.88, 5.5], [-3.771, 14.076, 18.891], [1.569, 12.653, 18.933], [-5.126, 19.442, 18.924], [-2.436, 18.848, 18.897], [-1.083, 13.517, 18.889], [-7.737, 20.154, 18.958], [-1.869, 16.152, 18.881], [-0.492, 10.807, 18.947], [-3.26, 21.493, 18.9], [-4.511, 16.823, 18.885], [0.882, 15.414, 18.884], [-5.855, 22.025, 18.114], [-2.929, 17.296, 21.315], [-1.595, 11.99, 21.312], [-4.268, 22.586, 21.313], [-5.602, 17.906, 21.303], [-0.288, 16.58, 21.305], [1.056, 11.261, 21.312], [-4.882, 15.257, 21.317], [0.438, 13.932, 21.296], [-6.212, 20.579, 21.323], [-3.584, 19.934, 21.169], [-2.25, 14.622, 21.159], [-0.914, 9.294, 21.232], [-2.049, 20.383, 23.667], [-0.722, 15.073, 23.667], [-7.359, 21.71, 23.667], [-3.377, 15.737, 23.667], [1.933, 14.409, 23.667], [-4.704, 21.046, 23.667], [-4.041, 18.392, 23.667], [-2.713, 13.082, 23.667], [-5.368, 23.702, 23.667], [-1.386, 17.728, 23.667], [-0.058, 12.418, 23.667], [-6.695, 19.055, 23.667], [-3.819, 14.188, 25.982], [1.491, 12.86, 25.982], [-5.147, 19.498, 25.982], [-2.492, 18.834, 25.982], [-1.164, 13.524, 25.982], [-7.802, 20.162, 25.982], [-1.828, 16.179, 25.982], [-0.501, 10.869, 25.982], [-3.156, 21.489, 25.982], [-4.483, 16.843, 25.982], [0.827, 15.515, 25.982], [-5.81, 22.153, 25.982]]}, "notes_on_the_results": {"warnings": ["This interface has reacted: the film has pulled 1 O out of place, breaking each one's shortest bond to the ceramic. So these works are not those of an intact interface.", "The ceramic's top, from which the height is taken, is at its highest O, and 0.65 Å above the bare face's. Of the atoms in its outer 1 Å, 1 of 5 O has risen by 0.65 Å and 3 of 5 Ba have risen by 0.13 to 0.16 Å. The rest have kept their heights within 0.1 Å."]}, "run_times": ["search of a film's placings with PET-MAD (123 atoms): 185 s on 16 vCPUs (AMD EPYC).", "r²SCAN+rVV10 relaxation of a slab, 5 runs (48 to 123 atoms): 71 to 557 s each on 16 vCPUs (AMD EPYC).", "r²SCAN+rVV10 levels of a slab (123 atoms): 228 s on 16 vCPUs (AMD EPYC)."]}